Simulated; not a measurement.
{"conductor": "Ru (hcp)", "boundary": "(11-23)[1-100] symmetric tilt boundary", "disorientation_deg": 87, "guest": "F", "series": ["The resistance that guests add to the (11-23)[1-100] symmetric tilt boundary of Ru (hcp)", "The resistance that F adds to conductors' grain boundaries"], "method": "Landauer transmission at zero bias between two semi-infinite perfect crystals, from plane-wave PAW DFT in our DFT code, in r²SCAN, PBEsol and LAK (the meta-GGA of Lebeda, Aschebrock and Kümmel), all on one structure. The junction's potential comes from a slab of 101 atoms, with about 15 Å or more of each crystal, k-points that span 38 Å or more, a Gaussian smearing of 0.1 eV and no search for lower electronic states. Each crystal's potential comes from a bulk run of its own. The plane waves fade out smoothly around 570 eV in r²SCAN, 510 eV in PBEsol and 570 eV in LAK. The conductance per area, G, is averaged over the electrons' energies at 300 K, with the atoms at rest, and is summed over 490 inequivalent k-points in r²SCAN, which the program refined. With G₁ and G₂ the perfect crystals' ballistic conductances, the specific resistance is 1/G − (1/G₁ + 1/G₂)/2, a formula that takes the arriving electrons' directions to be randomised. 1 fΩ m² is 10⁻¹⁵ Ω m². Those sizes and methods are of the cell with 3.63 guests per nm². The clean boundary has the same cutoffs, in its own repeat.", "structure_found_by": "The clean boundary is flat, ordered and at 0 K. 1,621 trials on interatomic potentials, ranked by the learned potential PET-MAD, proposed its forms. r²SCAN relaxed the best in a periodic bicrystal, whose boundaries are about 13 Å apart, and this is the lowest that ended soundly, or the simplest that ties with it. It was then set between two perfect crystals at r²SCAN's lattice, which were held at the offset of that bicrystal's grains, and r²SCAN relaxed the 19 Å between them again, in a slab with about 7 Å or more of each. At 1.21 guests per nm², a learned potential proposed the guest's sites, r²SCAN relaxed 8 of them, and the lowest sound one was taken. Each denser cell starts from that site in a smaller repeat, with no new search, so it needn't be the lowest form at its coverage, and whether it would form wasn't calculated. Every cell was relaxed as a bicrystal with guests at one of its two boundaries, whose grains could part and slide, and then between perfect crystals as the clean one was. The guests are an ordered array, and not a random one. The dilute guest had no moment over 0.1 μB, so no cell has spin.", "tests": "On 15 ordered grain boundaries in 11 conductors, 25 Å of each crystal in the slab changed the resistance by at most 0.5%. Relaxing a region about 10 Å thicker around each of those boundaries changed its resistance by at most 2%. As a second code, SIESTA with TBtrans repeated 200 of our smaller ordered boundaries in PBEsol, on the same structures and by the same formula. Of those, 95 had a guest, and 183 were drawn at random. It gave no result on 2 more. Our DFT code's whole resistance differed from SIESTA's by a median 1.3%, and by at most 20%. In seven null tests, in which the guest was the host's own atom in a shaken supercell, the resistance came within 1.5% of the clean boundary's, and our margin for a real change is twice that. Without the refined run, what the guests add in the main method moved by a median 0.2% of the clean boundary's resistance, and by at most 3%, in 51 cells of 19 cases. A null test at copper's coherent twin was then 3.6% off, so without that run the margin is 7% at a boundary that reflects under a tenth.", "lab_check": "We found no usable measurement of what a known amount of an impurity adds to a boundary's resistance. On elemental metals' clean boundaries this method missed its lab check, as in earlier studies, since real polycrystals resisted up to several times as much.", "the_dilute_site": {"about": "In r²SCAN, PBEsol and RPBE, on r²SCAN's structures, scaled to each method's lattice, at a fixed length and at 0 K. A negative energy favours the boundary over the guest's lowest site in the bulk. In 20 tests, twice the area moved such an energy by about 0.04 eV on average (3 to 6% of the mean size), and by 0.2 eV at most. The lab check above isn't of these energies.", "sort": "in place of Ru", "distance_from_the_boundary's_plane_A": 0.47, "segregation_energy_eV": {"r²SCAN": -2.09, "PBEsol": -2.08, "RPBE": -1.96}}, "by_coverage": [{"guests_per_nm2": 1.21, "guests'_spacing_along_their_rows_and_between_those_A": [9.2, 9.0], "doubts": ["Some of these results are doubtful; see the notes after them."], "results": {"r²SCAN": {"specific_resistance_fOhm_m2": 0.699, "conductance_per_fOhm_m2": 0.7855, "perfect_crystal's_ballistic_conductance_per_fOhm_m2": 1.74, "percent_of_channels_reflected": 54.9, "program's_estimate_of_the_k_sum's_error_in_the_conductance_percent": 0.8}, "PBEsol": {"specific_resistance_fOhm_m2": 0.697, "conductance_per_fOhm_m2": 0.7842, "perfect_crystal's_ballistic_conductance_per_fOhm_m2": 1.73, "percent_of_channels_reflected": 54.7, "program's_estimate_of_the_k_sum's_error_in_the_conductance_percent": 0.8}, "LAK": {"specific_resistance_fOhm_m2": 0.709, "conductance_per_fOhm_m2": 0.7806, "perfect_crystal's_ballistic_conductance_per_fOhm_m2": 1.75, "percent_of_channels_reflected": 55.4, "program's_estimate_of_the_k_sum's_error_in_the_conductance_percent": 0.8}}, "clean_boundary's_specific_resistance_fOhm_m2": {"r²SCAN": 0.649, "PBEsol": 0.648, "LAK": 0.657}, "added_resistance_fOhm_m2": {"r²SCAN": 0.05, "PBEsol": 0.049, "LAK": 0.052}, "added_as_percent_of_the_clean": {"r²SCAN": 8, "PBEsol": 8, "LAK": 8}, "agreement": "All 3 methods with a value have it raise the resistance, by 8%.", "in_r²SCAN": {"guest's_neighbours_within_1.25_times_its_shortest_bonds_A": {"Ru": [2.17, 2.26, 2.28, 2.31]}, "widening_over_the_clean_boundary_A": -0.01, "grains'_slide_from_the_start_A": 0.12, "largest_change_in_a_distance_under_3.5_A_from_the_start_A": 0.1, "guest's_Bader_charge_e": -0.71}, "notes_on_the_results": {"doubts": ["In r²SCAN and PBEsol and LAK this cell or the clean one lacks the second, refined self-consistent run, so their difference is less sure.", "In the transmission's longer slab r²SCAN leaves a force of 0.13 eV/Å on a relaxed atom."]}}, {"guests_per_nm2": 3.63, "guests'_spacing_along_their_rows_and_between_those_A": [4.7, 5.9], "doubts": ["Some of these results are doubtful; see the notes after them."], "results": {"r²SCAN": {"specific_resistance_fOhm_m2": 0.814, "conductance_per_fOhm_m2": 0.7202, "perfect_crystal's_ballistic_conductance_per_fOhm_m2": 1.74, "percent_of_channels_reflected": 58.7, "program's_estimate_of_the_k_sum's_error_in_the_conductance_percent": 0.8}, "PBEsol": {"specific_resistance_fOhm_m2": 0.81, "conductance_per_fOhm_m2": 0.7208, "perfect_crystal's_ballistic_conductance_per_fOhm_m2": 1.73, "percent_of_channels_reflected": 58.4, "program's_estimate_of_the_k_sum's_error_in_the_conductance_percent": 0.8}, "LAK": {"specific_resistance_fOhm_m2": 0.824, "conductance_per_fOhm_m2": 0.716, "perfect_crystal's_ballistic_conductance_per_fOhm_m2": 1.75, "percent_of_channels_reflected": 59.0, "program's_estimate_of_the_k_sum's_error_in_the_conductance_percent": 0.7}}, "clean_boundary's_specific_resistance_fOhm_m2": {"r²SCAN": 0.649, "PBEsol": 0.648, "LAK": 0.657}, "added_resistance_fOhm_m2": {"r²SCAN": 0.165, "PBEsol": 0.162, "LAK": 0.167}, "added_as_percent_of_the_clean": {"r²SCAN": 25, "PBEsol": 25, "LAK": 25}, "agreement": "All 3 methods with a value have it raise the resistance, by 25%.", "in_r²SCAN": {"guest's_neighbours_within_1.25_times_its_shortest_bonds_A": {"Ru": [2.19, 2.23, 2.24, 2.26]}, "widening_over_the_clean_boundary_A": -0.17, "grains'_slide_from_the_start_A": 0.74, "largest_change_in_a_distance_under_3.5_A_from_the_start_A": 0.68, "guest's_Bader_charge_e": -0.72}, "notes_on_the_results": {"doubts": ["From its start at the searched site the grains slid by 0.7 Å, and neighbours' distances changed by up to 0.7 Å. So the boundary has changed its form, and the added resistance includes that.", "In r²SCAN and PBEsol and LAK this cell or the clean one lacks the second, refined self-consistent run, so their difference is less sure.", "In the transmission's longer slab r²SCAN leaves a force of 0.13 eV/Å on a relaxed atom."]}}], "the_boundary": {"about": "In r²SCAN, for the clean boundary in the periodic bicrystal. A bond joins atoms within 3.24 Å. An atom is disturbed if its neighbours lie, as a root mean square, over a tenth of the shortest bond from their places in either grain.", "lattice_constants_A": [2.704, 2.704, 4.262], "energy_J_m2": 1.886, "excess_volume_A3_per_A2": 0.29, "repeat's_area_A2": 27.6, "the_boundary's_plane_is": "no mirror or glide plane", "disturbed_atoms_per_nm2": 32.7, "net_bonds_missing_per_nm2": 7.3, "shortest_distances_A": {"bicrystal": {"Ru–Ru": 2.43}, "bulk": {"Ru–Ru": 2.64}}}, "structure_at_3.63_guests_per_nm2": {"guest's_place_among_the_atoms_between_counted_from_0": 18, "repeat_in_the_plane_A": [[4.6836, 0.0, 0.0], [-2.3418, 5.8839, 0.0]], "lower_crystal": {"fills_the_heights_below_A": 3.332, "vectors_A": [[4.6836, 0.0, 0.0], [2.3418, 5.8839, 0.0], [2.3418, 0.9321, 0.9794]], "atoms_A": [["Ru", 2.174, 1.562, 5.046], ["Ru", 3.735, 0.018, 6.515]]}, "atoms_between_A": [["Ru", -0.948, 3.102, 3.582], ["Ru", -0.17, 0.636, 4.068], ["Ru", 1.392, 4.044, 4.558], ["Ru", 2.175, 1.577, 5.039], ["Ru", -0.951, 4.991, 5.524], ["Ru", -0.173, 2.5, 6.03], ["Ru", 3.734, 0.024, 6.524], ["Ru", 2.18, 3.43, 7.004], ["Ru", 1.393, 0.951, 7.492], ["Ru", -0.173, 4.369, 7.965], ["Ru", 3.73, 1.903, 8.486], ["Ru", 2.182, 5.29, 8.995], ["Ru", 1.369, 2.805, 9.433], ["Ru", 2.189, 0.359, 9.931], ["Ru", -0.942, 3.757, 10.425], ["Ru", -0.174, 1.342, 10.949], ["Ru", 1.34, 4.646, 11.427], ["Ru", 2.243, 2.187, 11.745], ["F", -1.722, 5.826, 12.433], ["Ru", -0.355, 3.285, 12.972], ["Ru", 0.261, 5.843, 13.449], ["Ru", 1.785, 2.391, 14.102], ["Ru", 2.587, 4.894, 14.457], ["Ru", -0.515, 1.488, 14.942], ["Ru", 0.267, 3.957, 15.438], ["Ru", 1.806, 0.567, 15.948], ["Ru", 2.62, 3.057, 16.428], ["Ru", 1.828, 5.5, 16.907], ["Ru", 0.26, 2.115, 17.414], ["Ru", -0.509, 4.578, 17.912], ["Ru", 2.612, 1.155, 18.383], ["Ru", 1.824, 3.643, 18.876], ["Ru", 0.268, 0.239, 19.367], ["Ru", -0.511, 2.711, 19.857], ["Ru", 0.268, 5.197, 20.357], ["Ru", 1.827, 1.786, 20.84], ["Ru", 2.608, 4.254, 21.322], ["Ru", 4.171, 0.848, 21.816], ["Ru", 0.266, 3.318, 22.302]], "upper_crystal": {"fills_the_heights_above_A": 22.55, "vectors_A": [[-4.6836, 0.0, 0.0], [-2.3418, -5.8839, 0.0], [-2.3418, -0.9321, 0.9794]], "atoms_A": [["Ru", 1.827, -1.313, 17.898], ["Ru", 0.266, 0.231, 19.367]]}}, "run_times": ["r²SCAN relaxation between two leads, in our DFT code (67 atoms): 12 s on one H200.", "r²SCAN relaxation of a bicrystal and its third vector, in our DFT code, 2 runs (156 atoms): 14 to 27 s each on one H100.", "r²SCAN relaxation between two leads, in our DFT code, 2 runs (67 to 201 atoms): 188 to 861 s each on 32 vCPUs (AMD EPYC, AMD EPYC 9755).", "r²SCAN transmission in our DFT code, 3 runs (101 to 303 atoms): 86 to 583 s each on one H100.", "PBEsol transmission in our DFT code, 2 runs (101 to 303 atoms): 78 to 537 s each on one H100.", "LAK transmission in our DFT code, 2 runs (101 to 303 atoms): 96 to 618 s each on one H100.", "PBEsol transmission in our DFT code (101 atoms): 1,011 s on 32 vCPUs (Intel Xeon).", "LAK transmission in our DFT code (101 atoms): 980 s on 32 vCPUs (AMD EPYC).", "r²SCAN relaxation of a bicrystal and its third vector, in our DFT code, 2 runs (52 atoms): 97 to 231 s each on 16 vCPUs (Intel Xeon)."]}